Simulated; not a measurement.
{"material": "amorphous Sc₀.₈Ga₀.₂O₁.₅ on GaN", "family": "amorphous insulators on GaN and silicon carbide", "design": {"channel": "GaN", "host": "Sc", "guest": "Ga", "share": 0.2, "nitrogen": 0}, "what": "one periodic stack of amorphous Sc₀.₈Ga₀.₂O₁.₅ and GaN(0001), with two interfaces", "formula": "Ga129Sc37H18N120O78", "method": "Quenched from the melt with the learned potential PET-MAD, and partly relaxed in r²SCAN with the channel's inner planes held. The barriers use this stack's line-up, HSE06 edges for the channel, and dielectric-dependent PBE0 edges for the vibrating glass. The channel is two mirrored halves, whose backs are capped with hydrogen and face each other across a gap.", "check_against_measurements": {"summary": "Barriers for holes were compared with 18 photoemission values from three groups, mostly of simple oxides on GaN. A change of insulator within one group's values was 0.63 eV off, against 1.03 eV for predicting no change, but among the metal oxides alone it was hardly better than predicting no change. Barriers for electrons failed the same check (1.6 eV off, no better than no change), and oxynitrides, the interface's own dipole and the other properties are unchecked.", "properties": {"barrier for holes": {"bar": "missed, with an error in a change of 0.63 eV, where 0.5 was allowed and predicting no change gives 1.03", "least_change_taken_as_resolved": "0.65 eV"}}, "failed": {"barrier for electrons": "an error in a change of 1.63 eV, against a bar of 0.50 and 1.60 for predicting no change"}}, "known_limit": "Against 12 measured cases on GaN and SiC, ten of this method's conduction edges were within about 0.8 eV, as often high as low. MgO's was about 3 eV too low, and that of an oxide of Al and Ti 1.5 eV too high. So a change in the barrier for electrons between insulators was no better than predicting none.", "caveats": ["By our own rule, a cell is partly crystallised if its cations' strongest Bragg peak is over half a perfect crystal's. Glassy ones have 0.15 to 0.4 of it, and some lie between.", "The hybrid's gaps of these glasses can miss those of real films by about 2 eV either way. Silica's is 9.9 eV against a measured 8.9 (Afanas'ev and Stesmans, 2000), and MgO's barriers on GaN are 2.3 eV for holes and 0.1 for electrons, against a measured 1.2 and 2.8 (Supardan and colleagues, 2019)."], "quench_ps": 13.8, "partly_crystallised": false, "strongest_bragg_peak_of_the_cations": 0.42, "barriers_ev": {"electrons": 1.502, "holes": 1.121}, "r2scan_gap_at_one_k_point_ev": 2.382, "largest_force_left_ev_angstrom": 0.086, "structure_from_learned_potential": {"lattice_angstrom": [[9.567, 5.524, 0.0], [-9.567, 5.524, 0.0], [0.0, 0.0, 46.69]], "sites_fractional": [["Ga", 0.0017, 0.5018, 0.6012], ["Ga", 0.1696, 0.8348, 0.6001], ["Ga", 0.0014, 0.0026, 0.6005], ["Ga", 0.1656, 0.3328, 0.6015], ["Ga", 0.3338, 0.6678, 0.5996], ["Ga", 0.3341, 0.168, 0.6022], ["Ga", 0.5012, 0.5004, 0.6006], ["Ga", 0.6662, 0.8335, 0.5999], ["Ga", 0.5019, 0.0021, 0.6007], ["Ga", 0.6662, 0.3329, 0.6022], ["Ga", 0.8322, 0.6664, 0.5998], ["Ga", 0.833, 0.1679, 0.6012], ["N", 0.1672, 0.6677, 0.5866], ["N", 0.3353, 0.0029, 0.5874], ["N", 0.1685, 0.1683, 0.5874], ["N", 0.3328, 0.4991, 0.5874], ["N", 0.5003, 0.8349, 0.5866], ["N", 0.4998, 0.3334, 0.5875], ["N", 0.6653, 0.6668, 0.5865], ["N", 0.8339, 0.0016, 0.5873], ["N", 0.6681, 0.1679, 0.5872], ["N", 0.8333, 0.499, 0.5877], ["N", 0.0018, 0.8353, 0.5871], ["N", 1.0, 0.3333, 0.5874], ["Ga", 0.1665, 0.6666, 0.5451], ["Ga", 0.3338, 0.0008, 0.5455], ["Ga", 0.1674, 0.1671, 0.5456], ["Ga", 0.3332, 0.4995, 0.5454], ["Ga", 0.5001, 0.8338, 0.5451], ["Ga", 0.5, 0.333, 0.5457], ["Ga", 0.6663, 0.6665, 0.545], ["Ga", 0.8336, 0.0005, 0.5454], ["Ga", 0.667, 0.167, 0.5455], ["Ga", 0.8332, 0.4993, 0.5457], ["Ga", 0.0004, 0.8338, 0.5453], ["Ga", 0.0001, 0.3332, 0.5456], ["N", 0.0, 0.5, 0.5316], ["N", 0.1667, 0.8333, 0.5316], ["N", 0.0, 0.0, 0.5316], ["N", 0.1667, 0.3333, 0.5316], ["N", 0.3333, 0.6667, 0.5316], ["N", 0.3333, 0.1667, 0.5316], ["N", 0.5, 0.5, 0.5316], ["N", 0.6667, 0.8333, 0.5316], ["N", 0.5, 0.0, 0.5316], ["N", 0.6667, 0.3333, 0.5316], ["N", 0.8333, 0.6667, 0.5316], ["N", 0.8333, 0.1667, 0.5316], ["Ga", 0.0, 0.5, 0.4897], ["Ga", 0.1667, 0.8333, 0.4897], ["Ga", 0.0, 0.0, 0.4897], ["Ga", 0.1667, 0.3333, 0.4897], ["Ga", 0.3333, 0.6667, 0.4897], ["Ga", 0.3333, 0.1667, 0.4897], ["Ga", 0.5, 0.5, 0.4897], ["Ga", 0.6667, 0.8333, 0.4897], ["Ga", 0.5, 0.0, 0.4897], ["Ga", 0.6667, 0.3333, 0.4897], ["Ga", 0.8333, 0.6667, 0.4897], ["Ga", 0.8333, 0.1667, 0.4897], ["N", 0.1667, 0.6667, 0.476], ["N", 0.3333, 1.0, 0.476], ["N", 0.1667, 0.1667, 0.476], ["N", 0.3333, 0.5, 0.476], ["N", 0.5, 0.8333, 0.476], ["N", 0.5, 0.3333, 0.476], ["N", 0.6667, 0.6667, 0.476], ["N", 0.8333, 1.0, 0.476], ["N", 0.6667, 0.1667, 0.476], ["N", 0.8333, 0.5, 0.476], ["N", 0.0, 0.8333, 0.476], ["N", 1.0, 0.3333, 0.476], ["Ga", 0.1667, 0.6667, 0.4341], ["Ga", 0.3333, 1.0, 0.4341], ["Ga", 0.1667, 0.1667, 0.4341], ["Ga", 0.3333, 0.5, 0.4341], ["Ga", 0.5, 0.8333, 0.4341], ["Ga", 0.5, 0.3333, 0.4341], ["Ga", 0.6667, 0.6667, 0.4341], ["Ga", 0.8333, 1.0, 0.4341], ["Ga", 0.6667, 0.1667, 0.4341], ["Ga", 0.8333, 0.5, 0.4341], ["Ga", 0.0, 0.8333, 0.4341], ["Ga", 1.0, 0.3333, 0.4341], ["N", 0.0, 0.5, 0.4203], ["N", 0.1667, 0.8333, 0.4203], ["N", 0.0, 0.0, 0.4203], ["N", 0.1667, 0.3333, 0.4203], ["N", 0.3333, 0.6667, 0.4203], ["N", 0.3333, 0.1667, 0.4203], ["N", 0.5, 0.5, 0.4203], ["N", 0.6667, 0.8333, 0.4203], ["N", 0.5, 0.0, 0.4203], ["N", 0.6667, 0.3333, 0.4203], ["N", 0.8333, 0.6667, 0.4203], ["N", 0.8333, 0.1667, 0.4203], ["Ga", 0.0, 0.5, 0.3784], ["Ga", 0.1667, 0.8333, 0.3784], ["Ga", 0.0, 0.0, 0.3784], ["Ga", 0.1667, 0.3333, 0.3784], ["Ga", 0.3333, 0.6667, 0.3784], ["Ga", 0.3333, 0.1667, 0.3784], ["Ga", 0.5, 0.5, 0.3784], ["Ga", 0.6667, 0.8333, 0.3784], ["Ga", 0.5, 0.0, 0.3784], ["Ga", 0.6667, 0.3333, 0.3784], ["Ga", 0.8333, 0.6667, 0.3784], ["Ga", 0.8333, 0.1667, 0.3784], ["N", 0.1667, 0.6667, 0.3647], ["N", 0.3333, 1.0, 0.3647], ["N", 0.1667, 0.1667, 0.3647], ["N", 0.3333, 0.5, 0.3647], ["N", 0.5, 0.8333, 0.3647], ["N", 0.5, 0.3333, 0.3647], ["N", 0.6667, 0.6667, 0.3647], ["N", 0.8333, 1.0, 0.3647], ["N", 0.6667, 0.1667, 0.3647], ["N", 0.8333, 0.5, 0.3647], ["N", 0.0, 0.8333, 0.3647], ["N", 1.0, 0.3333, 0.3647], ["H", 0.3333, 1.0, 0.3429], ["H", 0.1667, 0.1667, 0.3429], ["H", 0.3333, 0.5, 0.3429], ["H", 0.5, 0.8333, 0.3429], ["H", 0.6667, 0.6667, 0.3429], ["H", 0.6667, 0.1667, 0.3429], ["H", 0.8333, 0.5, 0.3429], ["H", 0.0, 0.8333, 0.3429], ["H", 1.0, 0.3333, 0.3429], ["Ga", 0.0045, 0.4999, 0.9998], ["Ga", 0.1685, 0.8335, 0.0017], ["Ga", 0.0019, 0.0003, 0.9994], ["Ga", 0.1682, 0.3319, 0.0007], ["Ga", 0.3347, 0.6637, 0.0004], ["Ga", 0.3398, 0.1673, 0.0027], ["Ga", 0.5039, 0.4999, 0.9989], ["Ga", 0.6705, 0.8318, 0.9986], ["Ga", 0.5048, 0.0021, 0.001], ["Ga", 0.6732, 0.3367, 0.0004], ["Ga", 0.8379, 0.6664, 0.9997], ["Ga", 0.8353, 0.1657, 0.9982], ["N", 0.169, 0.6659, 0.0142], ["N", 0.3366, 0.999, 0.0149], ["N", 0.1697, 0.1661, 0.0136], ["N", 0.336, 0.4987, 0.0136], ["N", 0.5028, 0.8324, 0.0125], ["N", 0.5061, 0.3356, 0.0143], ["N", 0.6713, 0.6671, 0.0136], ["N", 0.8352, 0.9987, 0.0134], ["N", 0.6703, 0.1681, 0.0137], ["N", 0.8391, 0.5013, 0.0135], ["N", 0.0016, 0.8342, 0.0137], ["N", 0.0015, 0.3322, 0.0134], ["Ga", 0.1668, 0.6661, 0.0558], ["Ga", 0.3339, 0.9997, 0.0563], ["Ga", 0.1664, 0.1664, 0.0557], ["Ga", 0.3341, 0.4998, 0.0554], ["Ga", 0.5009, 0.8331, 0.0552], ["Ga", 0.5015, 0.3346, 0.0558], ["Ga", 0.6674, 0.667, 0.0552], ["Ga", 0.8334, 0.9998, 0.055], ["Ga", 0.6678, 0.1671, 0.0554], ["Ga", 0.8342, 0.5004, 0.0555], ["Ga", 0.9997, 0.8335, 0.0556], ["Ga", 0.9996, 0.3328, 0.0553], ["N", 0.0, 0.5, 0.0693], ["N", 0.1667, 0.8333, 0.0693], ["N", 0.0, 0.0, 0.0693], ["N", 0.1667, 0.3333, 0.0693], ["N", 0.3333, 0.6667, 0.0693], ["N", 0.3333, 0.1667, 0.0693], ["N", 0.5, 0.5, 0.0693], ["N", 0.6667, 0.8333, 0.0693], ["N", 0.5, 0.0, 0.0693], ["N", 0.6667, 0.3333, 0.0693], ["N", 0.8333, 0.6667, 0.0693], ["N", 0.8333, 0.1667, 0.0693], ["Ga", 0.0, 0.5, 0.1113], ["Ga", 0.1667, 0.8333, 0.1113], ["Ga", 0.0, 0.0, 0.1113], ["Ga", 0.1667, 0.3333, 0.1113], ["Ga", 0.3333, 0.6667, 0.1113], ["Ga", 0.3333, 0.1667, 0.1113], ["Ga", 0.5, 0.5, 0.1113], ["Ga", 0.6667, 0.8333, 0.1113], ["Ga", 0.5, 0.0, 0.1113], ["Ga", 0.6667, 0.3333, 0.1113], ["Ga", 0.8333, 0.6667, 0.1113], ["Ga", 0.8333, 0.1667, 0.1113], ["N", 0.1667, 0.6667, 0.125], ["N", 0.3333, 1.0, 0.125], ["N", 0.1667, 0.1667, 0.125], ["N", 0.3333, 0.5, 0.125], ["N", 0.5, 0.8333, 0.125], ["N", 0.5, 0.3333, 0.125], ["N", 0.6667, 0.6667, 0.125], ["N", 0.8333, 1.0, 0.125], ["N", 0.6667, 0.1667, 0.125], ["N", 0.8333, 0.5, 0.125], ["N", 0.0, 0.8333, 0.125], ["N", 1.0, 0.3333, 0.125], ["Ga", 0.1667, 0.6667, 0.1669], ["Ga", 0.3333, 1.0, 0.1669], ["Ga", 0.1667, 0.1667, 0.1669], ["Ga", 0.3333, 0.5, 0.1669], ["Ga", 0.5, 0.8333, 0.1669], ["Ga", 0.5, 0.3333, 0.1669], ["Ga", 0.6667, 0.6667, 0.1669], ["Ga", 0.8333, 1.0, 0.1669], ["Ga", 0.6667, 0.1667, 0.1669], ["Ga", 0.8333, 0.5, 0.1669], ["Ga", 0.0, 0.8333, 0.1669], ["Ga", 1.0, 0.3333, 0.1669], ["N", 0.0, 0.5, 0.1806], ["N", 0.1667, 0.8333, 0.1806], ["N", 0.0, 0.0, 0.1806], ["N", 0.1667, 0.3333, 0.1806], ["N", 0.3333, 0.6667, 0.1806], ["N", 0.3333, 0.1667, 0.1806], ["N", 0.5, 0.5, 0.1806], ["N", 0.6667, 0.8333, 0.1806], ["N", 0.5, 0.0, 0.1806], ["N", 0.6667, 0.3333, 0.1806], ["N", 0.8333, 0.6667, 0.1806], ["N", 0.8333, 0.1667, 0.1806], ["Ga", 0.0, 0.5, 0.2225], ["Ga", 0.1667, 0.8333, 0.2225], ["Ga", 0.0, 0.0, 0.2225], ["Ga", 0.1667, 0.3333, 0.2225], ["Ga", 0.3333, 0.6667, 0.2225], ["Ga", 0.3333, 0.1667, 0.2225], ["Ga", 0.5, 0.5, 0.2225], ["Ga", 0.6667, 0.8333, 0.2225], ["Ga", 0.5, 0.0, 0.2225], ["Ga", 0.6667, 0.3333, 0.2225], ["Ga", 0.8333, 0.6667, 0.2225], ["Ga", 0.8333, 0.1667, 0.2225], ["N", 0.1667, 0.6667, 0.2362], ["N", 0.3333, 1.0, 0.2362], ["N", 0.1667, 0.1667, 0.2362], ["N", 0.3333, 0.5, 0.2362], ["N", 0.5, 0.8333, 0.2362], ["N", 0.5, 0.3333, 0.2362], ["N", 0.6667, 0.6667, 0.2362], ["N", 0.8333, 1.0, 0.2362], ["N", 0.6667, 0.1667, 0.2362], ["N", 0.8333, 0.5, 0.2362], ["N", 0.0, 0.8333, 0.2362], ["N", 1.0, 0.3333, 0.2362], ["H", 0.3333, 1.0, 0.2581], ["H", 0.1667, 0.1667, 0.2581], ["H", 0.3333, 0.5, 0.2581], ["H", 0.5, 0.8333, 0.2581], ["H", 0.6667, 0.6667, 0.2581], ["H", 0.6667, 0.1667, 0.2581], ["H", 0.8333, 0.5, 0.2581], ["H", 0.0, 0.8333, 0.2581], ["H", 1.0, 0.3333, 0.2581], ["O", 0.7272, 0.3974, 0.7439], ["O", 0.3421, 0.6719, 0.6395], ["O", 0.3569, 0.633, 0.744], ["Ga", 0.6663, 0.0333, 0.7786], ["O", 0.3464, 0.3528, 0.7855], ["Sc", 0.7936, 0.5662, 0.8138], ["O", 0.2307, 0.6992, 0.8528], ["O", 0.6441, 0.3102, 0.6409], ["O", 0.3318, 0.3414, 0.6861], ["O", 0.146, 0.9483, 0.8587], ["Sc", 0.9908, 0.3412, 0.665], ["O", 0.6098, 0.3877, 0.8048], ["O", 0.016, 0.0094, 0.9592], ["O", 0.4206, 0.0206, 0.8505], ["O", 0.8395, 0.3425, 0.6891], ["Sc", 0.0763, 0.8597, 0.7235], ["O", 0.8593, 0.8176, 0.9116], ["O", 0.1648, 0.3298, 0.6417], ["O", 0.1947, 0.5009, 0.9063], ["O", 0.3419, 0.3289, 0.9097], ["O", 0.5062, 0.6856, 0.685], ["O", 0.3755, 0.1719, 0.7533], ["O", 0.8286, 0.6827, 0.6385], ["Sc", 0.2095, 0.6827, 0.7655], ["O", 0.8294, 0.1437, 0.96], ["O", 0.3135, 0.6553, 0.9601], ["O", 0.6595, 0.8361, 0.6397], ["Sc", 0.4792, 0.4386, 0.8298], ["Sc", 0.3424, 0.5033, 0.6638], ["Sc", 0.311, 0.0289, 0.8869], ["Sc", 0.5732, 0.1924, 0.8329], ["Sc", 0.6743, 0.6676, 0.6659], ["O", 0.5033, 0.9967, 0.6405], ["Sc", 0.1687, 0.6717, 0.6659], ["O", 0.2292, 0.5465, 0.7919], ["Ga", 0.1693, 0.4864, 0.9453], ["O", 0.9136, 0.5786, 0.8504], ["O", 0.0773, 0.2103, 0.8767], ["Sc", 0.7009, 0.7835, 0.8239], ["Sc", 0.2126, 0.186, 0.9407], ["O", 0.3426, 0.4604, 0.8555], ["Sc", 0.1907, 0.4621, 0.7265], ["O", 0.0128, 0.4929, 0.9595], ["O", 0.7419, 0.8884, 0.7369], ["Sc", 0.5527, 0.8366, 0.7191], ["Sc", 0.3315, 0.8344, 0.9431], ["Sc", 0.8347, 0.9987, 0.9389], ["Ga", 0.2252, 0.1987, 0.7595], ["Sc", 0.823, 0.6695, 0.8774], ["O", 0.0032, 0.0103, 0.6405], ["Sc", 0.8285, 0.9964, 0.6653], ["O", 0.8395, 0.0528, 0.8982], ["O", 0.8925, 0.6931, 0.7355], ["O", 0.7992, 0.7268, 0.7945], ["Ga", 0.5127, 0.3532, 0.8954], ["O", 0.6814, 0.3327, 0.96], ["O", 0.1723, 0.4989, 0.6859], ["Ga", 0.4022, 0.548, 0.7765], ["O", 0.0263, 0.5059, 0.6401], ["O", 0.9842, 0.1545, 0.6905], ["O", 0.5609, 0.5536, 0.7561], ["Ga", 0.9137, 0.4171, 0.8346], ["O", 0.484, 0.6237, 0.8125], ["O", 0.6841, 0.8236, 0.9588], ["Ga", 0.4983, 0.8344, 0.6594], ["O", 0.1723, 0.3331, 0.9601], ["O", 0.4928, 0.0094, 0.9606], ["O", 0.6967, 0.9359, 0.8053], ["Ga", 0.2342, 0.374, 0.8862], ["Sc", 0.9954, 0.8289, 0.6601], ["Sc", 0.2432, 0.8678, 0.8354], ["O", 0.0526, 0.511, 0.7424], ["O", 0.4933, 0.185, 0.9094], ["Sc", 0.1686, 0.1692, 0.6681], ["O", 0.1723, 0.8337, 0.6401], ["Sc", 0.8723, 0.3659, 0.7607], ["O", 0.1471, 0.0271, 0.912], ["O", 0.6705, 0.5864, 0.8447], ["O", 0.3523, 0.8311, 0.6838], ["Sc", 0.6814, 0.6519, 0.9402], ["O", 0.8513, 0.8451, 0.8547], ["O", 0.1294, 0.2776, 0.743], ["O", 0.0202, 0.6937, 0.6882], ["O", 0.8995, 0.4635, 0.798], ["O", 0.4861, 0.2969, 0.8574], ["O", 0.9072, 0.3905, 0.9023], ["Sc", 0.0281, 0.8322, 0.9336], ["O", 0.832, 0.166, 0.7595], ["Sc", 0.6689, 0.1777, 0.6685], ["O", 0.3585, 0.1748, 0.9629], ["Sc", 0.5468, 0.364, 0.7634], ["O", 0.2757, 0.8553, 0.9059], ["Sc", 0.7524, 0.7253, 0.7534], ["O", 0.3276, 0.1637, 0.6424], ["O", 0.2287, 0.8449, 0.74], ["Sc", 0.9941, 0.9958, 0.8794], ["Sc", 0.934, 0.0886, 0.7341], ["O", 0.5045, 0.5016, 0.6408], ["O", 0.6668, 0.5071, 0.6887], ["O", 0.1599, 0.9898, 0.687], ["O", 0.2708, 0.8474, 0.794], ["Ga", 0.5197, 0.1802, 0.9476], ["Sc", 0.3391, 0.9992, 0.6681], ["O", 0.6517, 0.9821, 0.6861], ["Sc", 0.8534, 0.4763, 0.9333], ["O", 0.7697, 0.2469, 0.847], ["Sc", 0.8349, 0.521, 0.707], ["O", 0.5652, 0.1207, 0.7924], ["O", 0.172, 0.835, 0.9622], ["Sc", 0.2712, 0.5658, 0.8327], ["O", 0.9773, 0.6573, 0.908], ["O", 0.0648, 0.4272, 0.8521], ["O", 0.676, 0.5138, 0.9064], ["O", 0.5253, 0.5135, 0.9607], ["O", 0.8332, 0.1703, 0.6418], ["O", 0.8416, 0.8374, 0.6836], ["Sc", 0.5066, 0.3351, 0.6679], ["O", 0.8511, 0.6588, 0.9594], ["Sc", 0.0808, 0.5824, 0.8834], ["Sc", 0.9008, 0.234, 0.8796], ["Sc", 0.3887, 0.9993, 0.7646], ["O", 0.0658, 0.0189, 0.7484], ["O", 0.5249, 0.9432, 0.7505], ["O", 0.4986, 0.1653, 0.6868]]}, "structure_after_r2scan": {"lattice_angstrom": [[9.567, 5.524, 0.0], [-9.567, 5.524, 0.0], [0.0, 0.0, 46.69]], "sites_fractional": [["Ga", 0.0006, 0.5018, 0.6012], ["Ga", 0.1682, 0.8345, 0.6002], ["Ga", 1.0, 0.0026, 0.6003], ["Ga", 0.1643, 0.3327, 0.6016], ["Ga", 0.3321, 0.6674, 0.5998], ["Ga", 0.3325, 0.1676, 0.6022], ["Ga", 0.4997, 0.5003, 0.6008], ["Ga", 0.6644, 0.8329, 0.5998], ["Ga", 0.5003, 0.0019, 0.6007], ["Ga", 0.6645, 0.3324, 0.6021], ["Ga", 0.8305, 0.6662, 0.5998], ["Ga", 0.8313, 0.1677, 0.6011], ["N", 0.1661, 0.6677, 0.5866], ["N", 0.3338, 0.0027, 0.5874], ["N", 0.1673, 0.1684, 0.5874], ["N", 0.3316, 0.4991, 0.5876], ["N", 0.4987, 0.8346, 0.5867], ["N", 0.4984, 0.3334, 0.5876], ["N", 0.6638, 0.6665, 0.5865], ["N", 0.8323, 0.0012, 0.5873], ["N", 0.6665, 0.1676, 0.5871], ["N", 0.832, 0.4989, 0.5878], ["N", 0.0006, 0.8351, 0.5872], ["N", 0.9988, 0.3332, 0.5875], ["Ga", 0.1664, 0.6667, 0.5452], ["Ga", 0.3336, 0.0008, 0.5456], ["Ga", 0.1674, 0.1673, 0.5456], ["Ga", 0.3331, 0.4995, 0.5456], ["Ga", 0.4998, 0.8338, 0.5452], ["Ga", 0.4998, 0.3331, 0.5458], ["Ga", 0.666, 0.6664, 0.545], ["Ga", 0.8334, 0.0005, 0.5454], ["Ga", 0.6668, 0.167, 0.5455], ["Ga", 0.833, 0.4993, 0.5458], ["Ga", 0.0003, 0.8338, 0.5454], ["Ga", 0.0, 0.3333, 0.5457], ["N", 0.0, 0.5, 0.5316], ["N", 0.1667, 0.8333, 0.5316], ["N", 0.0, 0.0, 0.5316], ["N", 0.1667, 0.3333, 0.5316], ["N", 0.3333, 0.6667, 0.5316], ["N", 0.3333, 0.1667, 0.5316], ["N", 0.5, 0.5, 0.5316], ["N", 0.6667, 0.8333, 0.5316], ["N", 0.5, 0.0, 0.5316], ["N", 0.6667, 0.3333, 0.5316], ["N", 0.8333, 0.6667, 0.5316], ["N", 0.8333, 0.1667, 0.5316], ["Ga", 0.0, 0.5, 0.4897], ["Ga", 0.1667, 0.8333, 0.4897], ["Ga", 0.0, 0.0, 0.4897], ["Ga", 0.1667, 0.3333, 0.4897], ["Ga", 0.3333, 0.6667, 0.4897], ["Ga", 0.3333, 0.1667, 0.4897], ["Ga", 0.5, 0.5, 0.4897], ["Ga", 0.6667, 0.8333, 0.4897], ["Ga", 0.5, 0.0, 0.4897], ["Ga", 0.6667, 0.3333, 0.4897], ["Ga", 0.8333, 0.6667, 0.4897], ["Ga", 0.8333, 0.1667, 0.4897], ["N", 0.1667, 0.6667, 0.476], ["N", 0.3333, 1.0, 0.476], ["N", 0.1667, 0.1667, 0.476], ["N", 0.3333, 0.5, 0.476], ["N", 0.5, 0.8333, 0.476], ["N", 0.5, 0.3333, 0.476], ["N", 0.6667, 0.6667, 0.476], ["N", 0.8333, 1.0, 0.476], ["N", 0.6667, 0.1667, 0.476], ["N", 0.8333, 0.5, 0.476], ["N", 0.0, 0.8333, 0.476], ["N", 1.0, 0.3333, 0.476], ["Ga", 0.1667, 0.6667, 0.4341], ["Ga", 0.3333, 1.0, 0.4341], ["Ga", 0.1667, 0.1667, 0.4341], ["Ga", 0.3333, 0.5, 0.4341], ["Ga", 0.5, 0.8333, 0.4341], ["Ga", 0.5, 0.3333, 0.4341], ["Ga", 0.6667, 0.6667, 0.4341], ["Ga", 0.8333, 1.0, 0.4341], ["Ga", 0.6667, 0.1667, 0.4341], ["Ga", 0.8333, 0.5, 0.4341], ["Ga", 0.0, 0.8333, 0.4341], ["Ga", 1.0, 0.3333, 0.4341], ["N", 0.0, 0.5, 0.4203], ["N", 0.1667, 0.8333, 0.4203], ["N", 0.0, 0.0, 0.4203], ["N", 0.1667, 0.3333, 0.4203], ["N", 0.3333, 0.6667, 0.4203], ["N", 0.3333, 0.1667, 0.4203], ["N", 0.5, 0.5, 0.4203], ["N", 0.6667, 0.8333, 0.4203], ["N", 0.5, 0.0, 0.4203], ["N", 0.6667, 0.3333, 0.4203], ["N", 0.8333, 0.6667, 0.4203], ["N", 0.8333, 0.1667, 0.4203], ["Ga", 0.0, 0.5, 0.3784], ["Ga", 0.1667, 0.8333, 0.3784], ["Ga", 0.0, 0.0, 0.3784], ["Ga", 0.1667, 0.3333, 0.3784], ["Ga", 0.3333, 0.6667, 0.3784], ["Ga", 0.3333, 0.1667, 0.3784], ["Ga", 0.5, 0.5, 0.3784], ["Ga", 0.6667, 0.8333, 0.3784], ["Ga", 0.5, 0.0, 0.3784], ["Ga", 0.6667, 0.3333, 0.3784], ["Ga", 0.8333, 0.6667, 0.3784], ["Ga", 0.8333, 0.1667, 0.3784], ["N", 0.1667, 0.6667, 0.3647], ["N", 0.3333, 1.0, 0.3647], ["N", 0.1667, 0.1667, 0.3647], ["N", 0.3333, 0.5, 0.3647], ["N", 0.5, 0.8333, 0.3647], ["N", 0.5, 0.3333, 0.3647], ["N", 0.6667, 0.6667, 0.3647], ["N", 0.8333, 1.0, 0.3647], ["N", 0.6667, 0.1667, 0.3647], ["N", 0.8333, 0.5, 0.3647], ["N", 0.0, 0.8333, 0.3647], ["N", 1.0, 0.3333, 0.3647], ["H", 0.3333, 1.0, 0.3429], ["H", 0.1667, 0.1667, 0.3429], ["H", 0.3333, 0.5, 0.3429], ["H", 0.5, 0.8333, 0.3429], ["H", 0.6667, 0.6667, 0.3429], ["H", 0.6667, 0.1667, 0.3429], ["H", 0.8333, 0.5, 0.3429], ["H", 0.0, 0.8333, 0.3429], ["H", 1.0, 0.3333, 0.3429], ["Ga", 0.0013, 0.4995, 0.9999], ["Ga", 0.1658, 0.833, 0.0014], ["Ga", 0.999, 0.9999, 0.9995], ["Ga", 0.1656, 0.3322, 0.0005], ["Ga", 0.3319, 0.6634, 0.0001], ["Ga", 0.336, 0.1667, 0.0025], ["Ga", 0.501, 0.499, 0.9993], ["Ga", 0.6676, 0.8312, 0.9991], ["Ga", 0.5021, 0.0019, 0.0005], ["Ga", 0.6696, 0.3352, 0.0002], ["Ga", 0.8347, 0.6658, 0.9999], ["Ga", 0.8331, 0.1652, 0.9984], ["N", 0.1666, 0.6657, 0.0141], ["N", 0.3341, 0.9987, 0.0147], ["N", 0.167, 0.1662, 0.0136], ["N", 0.3336, 0.4988, 0.0136], ["N", 0.5, 0.8323, 0.0124], ["N", 0.5032, 0.3343, 0.0143], ["N", 0.6687, 0.6664, 0.0138], ["N", 0.8328, 0.9982, 0.0137], ["N", 0.6678, 0.1674, 0.0136], ["N", 0.8359, 0.5003, 0.0134], ["N", 0.9993, 0.8338, 0.0137], ["N", 0.9994, 0.3323, 0.0135], ["Ga", 0.1665, 0.6662, 0.0557], ["Ga", 0.3336, 0.9996, 0.0561], ["Ga", 0.1661, 0.1665, 0.0556], ["Ga", 0.3337, 0.4999, 0.0554], ["Ga", 0.5004, 0.8332, 0.0551], ["Ga", 0.5012, 0.3344, 0.0557], ["Ga", 0.6672, 0.6669, 0.0553], ["Ga", 0.8332, 0.9998, 0.0551], ["Ga", 0.6673, 0.167, 0.0554], ["Ga", 0.8338, 0.5002, 0.0555], ["Ga", 0.9994, 0.8335, 0.0555], ["Ga", 0.9995, 0.3329, 0.0553], ["N", 0.0, 0.5, 0.0693], ["N", 0.1667, 0.8333, 0.0693], ["N", 0.0, 0.0, 0.0693], ["N", 0.1667, 0.3333, 0.0693], ["N", 0.3333, 0.6667, 0.0693], ["N", 0.3333, 0.1667, 0.0693], ["N", 0.5, 0.5, 0.0693], ["N", 0.6667, 0.8333, 0.0693], ["N", 0.5, 0.0, 0.0693], ["N", 0.6667, 0.3333, 0.0693], ["N", 0.8333, 0.6667, 0.0693], ["N", 0.8333, 0.1667, 0.0693], ["Ga", 0.0, 0.5, 0.1113], ["Ga", 0.1667, 0.8333, 0.1113], ["Ga", 0.0, 0.0, 0.1113], ["Ga", 0.1667, 0.3333, 0.1113], ["Ga", 0.3333, 0.6667, 0.1113], ["Ga", 0.3333, 0.1667, 0.1113], ["Ga", 0.5, 0.5, 0.1113], ["Ga", 0.6667, 0.8333, 0.1113], ["Ga", 0.5, 0.0, 0.1113], ["Ga", 0.6667, 0.3333, 0.1113], ["Ga", 0.8333, 0.6667, 0.1113], ["Ga", 0.8333, 0.1667, 0.1113], ["N", 0.1667, 0.6667, 0.125], ["N", 0.3333, 1.0, 0.125], ["N", 0.1667, 0.1667, 0.125], ["N", 0.3333, 0.5, 0.125], ["N", 0.5, 0.8333, 0.125], ["N", 0.5, 0.3333, 0.125], ["N", 0.6667, 0.6667, 0.125], ["N", 0.8333, 1.0, 0.125], ["N", 0.6667, 0.1667, 0.125], ["N", 0.8333, 0.5, 0.125], ["N", 0.0, 0.8333, 0.125], ["N", 1.0, 0.3333, 0.125], ["Ga", 0.1667, 0.6667, 0.1669], ["Ga", 0.3333, 1.0, 0.1669], ["Ga", 0.1667, 0.1667, 0.1669], ["Ga", 0.3333, 0.5, 0.1669], ["Ga", 0.5, 0.8333, 0.1669], ["Ga", 0.5, 0.3333, 0.1669], ["Ga", 0.6667, 0.6667, 0.1669], ["Ga", 0.8333, 1.0, 0.1669], ["Ga", 0.6667, 0.1667, 0.1669], ["Ga", 0.8333, 0.5, 0.1669], ["Ga", 0.0, 0.8333, 0.1669], ["Ga", 1.0, 0.3333, 0.1669], ["N", 0.0, 0.5, 0.1806], ["N", 0.1667, 0.8333, 0.1806], ["N", 0.0, 0.0, 0.1806], ["N", 0.1667, 0.3333, 0.1806], ["N", 0.3333, 0.6667, 0.1806], ["N", 0.3333, 0.1667, 0.1806], ["N", 0.5, 0.5, 0.1806], ["N", 0.6667, 0.8333, 0.1806], ["N", 0.5, 0.0, 0.1806], ["N", 0.6667, 0.3333, 0.1806], ["N", 0.8333, 0.6667, 0.1806], ["N", 0.8333, 0.1667, 0.1806], ["Ga", 0.0, 0.5, 0.2225], ["Ga", 0.1667, 0.8333, 0.2225], ["Ga", 0.0, 0.0, 0.2225], ["Ga", 0.1667, 0.3333, 0.2225], ["Ga", 0.3333, 0.6667, 0.2225], ["Ga", 0.3333, 0.1667, 0.2225], ["Ga", 0.5, 0.5, 0.2225], ["Ga", 0.6667, 0.8333, 0.2225], ["Ga", 0.5, 0.0, 0.2225], ["Ga", 0.6667, 0.3333, 0.2225], ["Ga", 0.8333, 0.6667, 0.2225], ["Ga", 0.8333, 0.1667, 0.2225], ["N", 0.1667, 0.6667, 0.2362], ["N", 0.3333, 1.0, 0.2362], ["N", 0.1667, 0.1667, 0.2362], ["N", 0.3333, 0.5, 0.2362], ["N", 0.5, 0.8333, 0.2362], ["N", 0.5, 0.3333, 0.2362], ["N", 0.6667, 0.6667, 0.2362], ["N", 0.8333, 1.0, 0.2362], ["N", 0.6667, 0.1667, 0.2362], ["N", 0.8333, 0.5, 0.2362], ["N", 0.0, 0.8333, 0.2362], ["N", 1.0, 0.3333, 0.2362], ["H", 0.3333, 1.0, 0.2581], ["H", 0.1667, 0.1667, 0.2581], ["H", 0.3333, 0.5, 0.2581], ["H", 0.5, 0.8333, 0.2581], ["H", 0.6667, 0.6667, 0.2581], ["H", 0.6667, 0.1667, 0.2581], ["H", 0.8333, 0.5, 0.2581], ["H", 0.0, 0.8333, 0.2581], ["H", 1.0, 0.3333, 0.2581], ["O", 0.7149, 0.4002, 0.7443], ["O", 0.3383, 0.6719, 0.6396], ["O", 0.3409, 0.6342, 0.744], ["Ga", 0.6531, 0.0327, 0.7775], ["O", 0.3323, 0.3565, 0.7839], ["Sc", 0.7773, 0.565, 0.814], ["O", 0.2129, 0.6984, 0.8523], ["O", 0.6406, 0.3087, 0.6407], ["O", 0.3289, 0.3398, 0.6858], ["O", 0.1284, 0.9455, 0.859], ["Sc", 0.987, 0.3408, 0.6648], ["O", 0.5928, 0.3876, 0.8046], ["O", 0.0089, 0.0079, 0.9595], ["O", 0.4028, 0.0224, 0.8495], ["O", 0.8365, 0.3425, 0.6893], ["Sc", 0.0648, 0.8619, 0.7228], ["O", 0.8491, 0.8196, 0.9122], ["O", 0.1623, 0.3305, 0.6416], ["O", 0.1828, 0.5029, 0.9061], ["O", 0.3296, 0.3295, 0.9092], ["O", 0.5025, 0.6861, 0.685], ["O", 0.3615, 0.1727, 0.7535], ["O", 0.8245, 0.684, 0.6383], ["Sc", 0.1922, 0.6848, 0.7657], ["O", 0.8264, 0.1437, 0.9604], ["O", 0.306, 0.6553, 0.9601], ["O", 0.6559, 0.8354, 0.6396], ["Sc", 0.4642, 0.4405, 0.8294], ["Sc", 0.3387, 0.5031, 0.6644], ["Sc", 0.2981, 0.029, 0.8865], ["Sc", 0.5583, 0.1943, 0.8322], ["Sc", 0.6709, 0.6678, 0.6661], ["O", 0.4985, 0.9957, 0.6404], ["Sc", 0.1645, 0.6717, 0.6662], ["O", 0.212, 0.547, 0.7914], ["Ga", 0.1609, 0.4863, 0.9452], ["O", 0.8973, 0.5772, 0.851], ["O", 0.0627, 0.2103, 0.8786], ["Sc", 0.6872, 0.7844, 0.8236], ["Sc", 0.2033, 0.186, 0.9402], ["O", 0.324, 0.4583, 0.8548], ["Sc", 0.1723, 0.4646, 0.7272], ["O", 0.005, 0.493, 0.9596], ["O", 0.7295, 0.8892, 0.7364], ["Sc", 0.5391, 0.8373, 0.7183], ["Sc", 0.3241, 0.834, 0.9425], ["Sc", 0.8251, 0.9959, 0.939], ["Ga", 0.2109, 0.2007, 0.7584], ["Sc", 0.8083, 0.6698, 0.8773], ["O", 0.9995, 0.0099, 0.6403], ["Sc", 0.8244, 0.9958, 0.6647], ["O", 0.8234, 0.0512, 0.8987], ["O", 0.8824, 0.6953, 0.7353], ["O", 0.7874, 0.7269, 0.7947], ["Ga", 0.5004, 0.3542, 0.895], ["O", 0.6726, 0.3313, 0.9599], ["O", 0.1673, 0.4989, 0.686], ["Ga", 0.3897, 0.5514, 0.7758], ["O", 0.0241, 0.507, 0.6401], ["O", 0.978, 0.1543, 0.6898], ["O", 0.5505, 0.5582, 0.7559], ["Ga", 0.8965, 0.4159, 0.8354], ["O", 0.4693, 0.6243, 0.812], ["O", 0.6772, 0.8222, 0.9595], ["Ga", 0.4946, 0.8341, 0.6589], ["O", 0.1652, 0.3334, 0.9601], ["O", 0.4845, 0.0094, 0.9602], ["O", 0.6853, 0.9345, 0.8036], ["Ga", 0.2209, 0.3752, 0.8861], ["Sc", 0.9916, 0.8288, 0.6598], ["Sc", 0.2256, 0.8675, 0.835], ["O", 0.0325, 0.5134, 0.7422], ["O", 0.4794, 0.1855, 0.9092], ["Sc", 0.1646, 0.1691, 0.668], ["O", 0.1693, 0.8336, 0.6401], ["Sc", 0.8561, 0.3647, 0.7614], ["O", 0.1362, 0.026, 0.912], ["O", 0.6554, 0.5875, 0.8445], ["O", 0.3505, 0.8311, 0.6842], ["Sc", 0.6719, 0.6514, 0.9403], ["O", 0.8336, 0.8451, 0.8553], ["O", 0.1128, 0.2788, 0.7426], ["O", 0.015, 0.6945, 0.6882], ["O", 0.8851, 0.4635, 0.7987], ["O", 0.473, 0.2994, 0.8571], ["O", 0.8935, 0.3906, 0.9026], ["Sc", 0.0189, 0.8325, 0.9339], ["O", 0.8173, 0.1662, 0.7584], ["Sc", 0.6658, 0.1778, 0.6687], ["O", 0.3486, 0.1739, 0.9627], ["Sc", 0.533, 0.3664, 0.7628], ["O", 0.2666, 0.8562, 0.9056], ["Sc", 0.7428, 0.7287, 0.7533], ["O", 0.3245, 0.163, 0.6423], ["O", 0.2164, 0.8469, 0.7399], ["Sc", 0.9808, 0.9949, 0.8798], ["Sc", 0.9194, 0.0885, 0.7331], ["O", 0.501, 0.502, 0.6409], ["O", 0.6645, 0.5071, 0.6883], ["O", 0.1559, 0.9904, 0.6865], ["O", 0.255, 0.8491, 0.7938], ["Ga", 0.5097, 0.1802, 0.9472], ["Sc", 0.3355, 0.9994, 0.6681], ["O", 0.6474, 0.9822, 0.6856], ["Sc", 0.8445, 0.4775, 0.9338], ["O", 0.752, 0.247, 0.8478], ["Sc", 0.8319, 0.5225, 0.7076], ["O", 0.5551, 0.1226, 0.7917], ["O", 0.165, 0.8341, 0.962], ["Sc", 0.2516, 0.5634, 0.8321], ["O", 0.9653, 0.6578, 0.9082], ["O", 0.048, 0.4256, 0.8524], ["O", 0.6624, 0.5153, 0.9062], ["O", 0.5186, 0.5116, 0.9611], ["O", 0.8295, 0.1705, 0.6415], ["O", 0.8398, 0.8387, 0.6836], ["Sc", 0.504, 0.3354, 0.6676], ["O", 0.8429, 0.659, 0.9596], ["Sc", 0.0673, 0.5838, 0.8834], ["Sc", 0.8851, 0.2325, 0.8803], ["Sc", 0.3755, 0.0002, 0.7643], ["O", 0.0532, 0.0212, 0.7474], ["O", 0.5103, 0.9418, 0.75], ["O", 0.4953, 0.1657, 0.6867]]}, "definitions": "The barrier for holes is the channel's valence edge less the insulator's, and that for electrons is the insulator's conduction edge less the channel's. By our own rule, the glass's valence edge passes over one filled level for every 20 anions, which in oxides usually puts it 0.2 to 0.7 eV under the highest, and with nitrogen can put it further. Its conduction edge passes over up to as many empty levels that are spread over fewer than ten atoms.", "run_times": ["r²SCAN and HSE06 on the channel's crystal (4 atoms): 11 s on 16 vCPUs (Intel Xeon).", "melt, quench and vibrations of the glass with PET-MAD, 6 runs (110 atoms): 1,062 to 2,281 s each on 4 vCPUs (AMD EPYC, Intel Xeon).", "r²SCAN relaxation of the glass in the DFT code, 6 runs (110 atoms): 134 to 514 s each on 16 vCPUs (AMD EPYC, Intel Xeon).", "levels of the glass in the DFT code, once with HSE06 and twice with dielectric-dependent PBE0, 6 runs (110 atoms): 284 to 524 s each on 16 vCPUs (AMD EPYC, Intel Xeon).", "melt and quench of the insulator on the channel with PET-MAD, 10 runs (292 atoms): 1,107 to 1,439 s each on 16 vCPUs (AMD EPYC).", "r²SCAN relaxation of the stack in the DFT code, 10 runs (382 atoms): 378 to 1,199 s each on 16 vCPUs (Intel Xeon)."]}